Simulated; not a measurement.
{"formula": "Ru2MnGe", "space_group": "P4/mmm", "property": "magnetic ground state among collinear orders", "method": {"name": "r²SCAN", "program": "dft", "known_error": "On metals of V to Ni other than oxides and halides in our tests, it told rightly whether a magnet has a net moment or is an antiferromagnet in 82 of 96, made strong magnets' net moments 14% too large on average, and gave moments to 13 of 22 that have no magnetic order. Its competing phases and elements may have used any of our builds. Put on one zero, their energies agreed within 0.13 meV per atom in nine of ten, but about one magnetic run in fifty ended in another state."}, "notes": ["The moments are spins alone, and a site's is that within a sphere whose radius is about 0.4 of its atom's shortest bond.", "The polarisation is averaged over about 0.1 eV.", "Moments that are too large can reverse the polarisation's sign, as they do in iron.", "In our tests r²SCAN made most magnetic metals' net moments too large, a few by over half. A weak moment can be several times too large, and even a large one may not be real."], "caution": "Some of these results are doubtful; see the notes after them.", "structure": {"cell": {"a": 4.208, "c": 3.011}, "sites": [["Ru", "2e", 0, 0.5, 0.5], ["Mn", "1a", 0, 0, 0], ["Ge", "1c", 0.5, 0.5, 0]], "relaxed_in": "r²SCAN", "starting_structure": "a calculated one from the Open Quantum Materials Database"}, "values": {"magnetic_order": "ferromagnetic", "kind_of_order_is_decided_in_this_method": false, "net_moment_μB_per_formula_unit": 3.13, "magnetisation_T": 0.68, "site_moments_μB": {"Ru": -0.12, "Mn": 3.37}, "spin_polarisation_at_fermi_level_percent": 48, "list_of_orders": [{"order": "parallel spins", "energy_meV_per_magnetic_atom": 0}, {"order": "spins opposed in none of the Mn–Mn pairs at 3.01 Å and 1/4 at 4.21 Å", "energy_meV_per_magnetic_atom": 4.7}, {"order": "spins opposed in half of the Mn–Mn pairs at 3.01 Å and half at 4.21 Å", "energy_meV_per_magnetic_atom": 24}, {"order": "spins opposed in all of the Mn–Mn pairs at 3.01 Å and all at 4.21 Å", "energy_meV_per_magnetic_atom": 29}]}, "measured": ["Measured on MnGeRu2 (Fm-3m): ordered moment 3.8 μB (for Mn, neutron diffraction)."], "ground_state": {"method": "r²SCAN", "program": "dft", "energy_above_hull_meV_per_atom": 49}, "notes_on_the_results": {"notes": ["By their coarse meshes of k-points, the list's energies can be several meV off.", "The crystal lies 49 meV per atom above another structure of this formula, one from the Materials Project in space group Fm-3m.", "The magnetic order is undecided, since the lowest states are too close to rank with confidence. One of them has opposed spins and no net moment, and the values are for another.", "This is the lowest state found from ten collinear starts. The list's distances and energies, per Mn, are from rougher runs with fewer k-points, on the structure relaxed from parallel spins. With the two compared states relaxed and with the full k-points, the best other state lies 3.7 meV per Mn higher. The best other state turns over less often than the simplest orders do, as with two layers up and two down, or unevenly, as with one spin in four. Against parallel spins, the lowest of the simplest lies at +26 meV per Mn with the full k-points. The list leaves out further states, from +36 up."]}}